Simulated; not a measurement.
{"formula": "MgZrNiZn", "space_group": "F-43m", "property": "relaxed structure and formation energy", "method": {"name": "r²SCAN", "program": "dft", "known_error": "On alloys and other crystals with few anions or none in our tests, it missed measured formation enthalpies by 0.05 eV per atom and volumes by 1.5% on average. Its competing phases and elements may have used any of our builds. Put on one zero, their energies agreed within 0.13 meV per atom in nine of ten, but about one magnetic run in fifty ended in another state."}, "notes": ["A learned potential took the relaxation's first steps, and DFT finished it. No distortion of lower symmetry was looked for, except any that an order of spins or orbitals brings, so the crystal may be unstable against one.", "The hull is built from a list of measured and predicted phases of these elements, in the same method. Most of those were relaxed by a learned potential and then loosely by DFT, which in a few left the potential's cell as it was.", "In our tests the cohesive energies of 22 transition metals missed by 0.4 eV per atom on average, and a compound carries its elements' errors in proportion.", "The states at the Fermi level are averaged over about 0.1 eV.", "Our list of phases has no other structure of this formula, so none was compared."], "values": {"formation_energy_eV_per_atom": -0.289, "energy_above_hull_meV_per_atom": 47, "cohesive_energy_eV_per_atom": 3.67, "band_gap_eV": 0.0, "states_at_fermi_level_per_eV_per_atom": 0.48, "unenhanced_sommerfeld_coefficient_mJ_per_K2_per_mol_of_atoms": 1.14, "density_g_per_cm3": 6.2, "volume_Å3_per_atom": 16.04, "magnetic_order": "none", "dimensions_of_bonding": 3, "is_polar": false, "nearest_neighbours_Å": {"Mg–Ni": 2.75, "Mg–Zn": 2.75, "Zr–Ni": 2.75}, "neighbours": {"Mg": "4 Ni at 2.75 Å, 4 Zn at 2.75 Å and 6 Zr at 3.18 Å", "Zr": "4 Ni at 2.75 Å, 4 Zn at 2.75 Å and 6 Mg at 3.18 Å", "Ni": "4 Mg at 2.75 Å, 4 Zr at 2.75 Å and 6 Zn at 3.18 Å", "Zn": "4 Mg at 2.75 Å, 4 Zr at 2.75 Å and 6 Ni at 3.18 Å"}, "lowest_mixture_of_other_formulas": [{"formula": "ZrNiZn", "space_group": "P-62m", "share_of_atoms": 0.75, "formation_energy_eV_per_atom": -0.448, "structure_is_from": "OQMD"}, {"formula": "Mg", "share_of_atoms": 0.25}], "energy_above_that_mixture_meV_per_atom": 47}, "structure": {"cell": {"a": 6.355}, "sites": [["Mg", "4a", 0, 0, 0], ["Zr", "4b", 0.5, 0.5, 0.5], ["Ni", "4c", 0.25, 0.25, 0.25], ["Zn", "4d", 0.75, 0.75, 0.75]], "relaxed_in": "r²SCAN", "before_relaxation": {"source": "a calculated one from the Open Quantum Materials Database", "space_group": "F-43m", "cell": {"a": 6.397}, "sites": [["Mg", "4a", 0, 0, 0], ["Zr", "4b", 0.5, 0.5, 0.5], ["Ni", "4c", 0.25, 0.25, 0.25], ["Zn", "4d", 0.75, 0.75, 0.75]]}}, "notes_on_the_results": {"notes": ["The formation energy is relative to hcp Mg, ω-Zr (lower in r²SCAN than its usual form), ferromagnetic fcc Ni and hcp Zn.", "No lower state came from starting with parallel or opposed spins."]}, "run_times": {"relaxation_and_ground_state": ["The learned potential PET-OMat, first guess at the structure, which DFT may not use (4 atoms): 9 s on 4 vCPUs (AMD EPYC).", "r²SCAN single point, 7 runs: from 5 s (4 atoms, 8×8×8 k-mesh, light settings) to 16 s (8 atoms, 256 k-points, spin-polarised, light settings) on 4 vCPUs (AMD EPYC), summing to 63 s.", "r²SCAN relaxation, 2 runs (4 atoms): 10 s (8×8×8 k-mesh, 5 steps) and 19 s (15×15×15 k-mesh, 4 steps) on 4 vCPUs (AMD EPYC).", "r²SCAN single point with band energies (4 atoms, 9×9×9 k-mesh, bands at 132 k-points): 7 s on 4 vCPUs (AMD EPYC).", "Together these used 7.2 vCPU-minutes."]}}